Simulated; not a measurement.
{"formula": "La2MgMnO6", "space_group": "R-3", "property": "dielectric response", "method": {"name": "r²SCAN+U (U = 1.7 eV on Mn) finite displacements for the vibrations and the Born charges, by forces and Berry phases, and HSE06 perturbation theory for the electronic permittivity, at 0 K, in its magnetic order and averaged over that order's domains", "program": "dft", "known_error": "In our tests of this method on magnetic insulators in which HSE06 gave a value, most of them with a U, the electronic permittivity was typically 5% from the measured one (12 crystals, whose mean errors reached 10%), and the static one typically 7% (15, many measured at room temperature, whose mean errors reached 21%)."}, "notes": ["The indices and the reflectance, at normal incidence, hold well below the gap and above the vibrations, and the polarisability is by Clausius and Mossotti's relation. A single permittivity is a mean over directions, and the single index and the reflectance follow from the mean electronic permittivity. The principal indices are listed lowest first, and the birefringence is their spread.", "Tensors have x along a and y in the plane of a and b, and a Born tensor is that of the atom at its site's listed position, with a row for each direction of the field.", "The listed frequencies are harmonic, at Γ and transverse, with each degenerate set given once. Stability away from Γ wasn't calculated.", "The remaining notes are on the crystal's structure and ground state.", "In our tests on oxides, the gap in r²SCAN with a U missed measured ones by 0.5 eV on average, and was about as often too wide as too narrow.", "r²SCAN+U can choose the wrong magnetic order, or give one to a crystal that really has none."], "caution": "Some of these results are doubtful; see the notes after them.", "values": {"static_permittivity": 25.6, "electronic_permittivity": 4.82, "ionic_permittivity": 20.8, "refractive_index": 2.2, "principal_refractive_indices": [2.172, 2.208, 2.208], "birefringence": 0.036, "reflectance_below_the_gap": 0.14, "electronic_polarisability_Å3_per_formula_unit": 15.6, "static_permittivity_tensor": [[22.2, 0, 0], [0, 22.2, 0], [0, 0, 32.4]], "electronic_permittivity_tensor": [[4.88, 0, 0], [0, 4.88, 0], [0, 0, 4.72]], "born_charges_e": [{"site": "La", "mean": 4.31, "tensor": [[4.46, 0.22, 0], [-0.22, 4.46, 0], [0, 0, 4.02]]}, {"site": "Mg", "mean": 2.56, "tensor": [[2.59, -0.23, 0], [0.23, 2.59, 0], [0, 0, 2.52]]}, {"site": "Mn", "mean": 3.68, "tensor": [[3.73, -0.34, 0], [0.34, 3.73, 0], [0, 0, 3.56]]}, {"site": "O", "mean": -2.48, "tensor": [[-2.34, -0.25, 0.28], [-0.29, -2.74, 0.35], [0.26, 0.4, -2.35]]}], "infrared_active_frequencies_cm-1": [129, 171, 275, 358, 377, 393, 423, 434, 579, 603], "permittivity_that_each_adds": [7.79, 7.65, 0.22, 0.93, 2.17, 0.02, 0.07, 0.93, 0.42, 0.57], "other_optical_frequencies_cm-1": [46, 120, 164, 258, 397, 443, 546, 720], "highest_polar_longitudinal_frequency_cm-1": 717}, "structure": {"cell": {"a": 5.517, "c": 13.282}, "sites": [["La", "6c", 0, 0, 0.2505], ["Mg", "3a", 0, 0, 0], ["Mn", "3b", 0, 0, 0.5], ["O", "18f", 0.0138, 0.4483, 0.2479]], "relaxed_in": "r²SCAN+U (U = 1.7 eV on Mn)", "starting_structure": "a calculated one from the Materials Project"}, "ground_state": {"method": "r²SCAN+U", "program": "dft", "energy_above_hull_meV_per_atom": 0, "magnetic_order": "antiferromagnetic"}, "notes_on_the_results": {"notes": ["Perturbation theory here doesn't take r²SCAN with spin, so the electronic permittivity is HSE06's, on the same structure. The field's k-mesh was a little too coarse. So HSE06's response is corrected by half of the change that PBEsol+U shows from that mesh to a converged one, since HSE06's electronic permittivity changed by about that share in our tests. Uncorrected, the mean electronic permittivity is 4.76.", "Of the 20.8 that the ions add to the mean permittivity, 7.79 comes from the vibration at 129 cm⁻¹ (kinetic energy 46% O, 37% La and 14% Mn), 7.65 from that at 171 cm⁻¹ (43% O, 35% La and 18% Mn) and 2.17 from that at 377 cm⁻¹ (72% Mg and 26% O). The polar vibrations' mean frequency, weighted by what each adds and taken over inverse squares, is 165 cm⁻¹.", "The lowest optical vibration's kinetic energy is 84% O and 16% La, and the highest one's 100% O.", "The structure's symmetry forbids piezoelectricity.", "For comparison, the crystal was relaxed again and calculated wholly in PBEsol, with a U of 3.9 eV on Mn. Its volume there is 1.2% smaller, and its space group is C2/m. That gives a mean electronic permittivity of 5.65 and a static one of 24.7, with the lowest vibration at 84 cm⁻¹. That relaxation, and any run in PBEsol with phonons or Berry phases, count in this record's times, but not in its values."]}, "run_times": {"this_property": ["r²SCAN+U finite-difference Γ-point phonons with their ground state (20 atoms, 36 k-points, spin-polarised): 26 min on 16 vCPUs (AMD EPYC).", "r²SCAN+U single point with Berry-phase polarisation, 31 runs (20 atoms, 60 k-points, spin-polarised): 51 to 88 s each on 16 vCPUs (AMD EPYC), summing to 37 min.", "HSE06 single point (20 atoms, 12 k-points, spin-polarised): 26 s on 16 vCPUs (AMD EPYC).", "HSE06 DFPT permittivity and Born charges with their ground state (20 atoms, 12 k-points, spin-polarised): 14 min on 16 vCPUs (AMD EPYC).", "PBEsol+U single point (20 atoms, 36 k-points, spin-polarised): 16 s on 4 vCPUs (AMD EPYC).", "PBEsol+U single point, 2 runs (20 atoms, spin-polarised): 14 s (168 k-points) and 18 s (180 k-points) on 16 vCPUs (AMD EPYC).", "PBEsol+U single point with band energies, 5 runs (20 atoms, spin-polarised): from 13 s (168 k-points, bands at 15 k-points) to 35 s (180 k-points, bands at 154 k-points) on 16 vCPUs (AMD EPYC), summing to 2.0 min.", "PBEsol+U DFPT permittivity and Born charges with their ground state, 2 runs (20 atoms, spin-polarised): 47 s (12 k-points) and 3.8 min (64 k-points, 64-point k-mesh for the field's response in a reduced basis) on 16 vCPUs (AMD EPYC).", "PBEsol+U relaxation (20 atoms, 36 k-points, spin-polarised, 8 steps): 20 s on 16 vCPUs (AMD EPYC).", "PBEsol+U DFPT Γ-point phonons, permittivity and Born charges with their ground state (20 atoms, 64 k-points, 64-point k-mesh for the field's response in a reduced basis, spin-polarised): 37 min on 16 vCPUs (AMD EPYC).", "Together these used 32 vCPU-hours."]}}